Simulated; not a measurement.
{"formula": "MoOF", "space_group": "C2/m", "property": "magnetic ground state among collinear orders", "method": {"name": "r²SCAN+U+rVV10 (U = 2.7 eV on Mo)", "program": "our DFT code", "known_error": "On oxides and halides with a U in our tests, it told rightly whether a magnet has a net moment or is an antiferromagnet in 158 of 184, missed measured ordered moments by 0.3 μB on average, and gave an order to 10 of 11 that really have none. Its competing phases and elements may have used any of our builds. Put on one zero, their energies agreed within 0.13 meV per atom in nine of ten, but about one magnetic run in fifty ended in another state."}, "notes": ["The moments are spins alone, and a site's is that within a sphere whose radius is about 0.4 of its atom's shortest bond. That holds only a third to three quarters of a 4d or 5d ion's spin.", "In r²SCAN+U, our DFT code puts Mo₂O₃, of which our lists have no measured sample, 0.2 eV per Mo below a mixture of Mo and MoO₂, with the metal at its fitted energy. VASP, whose U acts on other orbitals, puts it 0.1 eV above. So the energy of a reaction in which trivalent Mo changes its valence is unsure by a few tenths of an eV per Mo, which can bear on the energy above the hull."], "caution": "Some of these results are doubtful; see the notes after them.", "values": {"magnetic_order": "antiferromagnetic", "kind_of_order_is_decided_in_this_method": true, "net_moment_μB_per_formula_unit": 0.0, "site_moments_μB": {"Mo": [1.7, -1.7], "O": [0.07, -0.07], "F": [0.04, -0.04]}, "list_of_orders": [{"order": "the ground state's order (spins opposed in none of the Mo–Mo pairs at 3.15 Å, none at 3.56 Å and all at 3.78 Å)", "energy_meV_per_magnetic_atom": -10.7}, {"order": "spins opposed in all of the Mo–Mo pairs at 3.15 Å, none at 3.56 Å and all at 3.78 Å", "energy_meV_per_magnetic_atom": -2.1}, {"order": "spins opposed in none of the Mo–Mo pairs at 3.15 Å, all at 3.56 Å and all at 3.78 Å", "energy_meV_per_magnetic_atom": -1.7}, {"order": "spins opposed in all of the Mo–Mo pairs at 3.15 Å, all at 3.56 Å and all at 3.78 Å", "energy_meV_per_magnetic_atom": 0}]}, "structure": {"cell": {"a": 9.784, "b": 3.331, "c": 5.854, "beta": 127.28}, "sites": [["Mo", "4i", 0.24, 0, 0.2589], ["O", "4i", 0.365, 0, 0.6938], ["F", "4i", 0.1368, 0, 0.7994]], "relaxed_in": "r²SCAN+U+rVV10 (U = 2.7 eV on Mo)", "starting_structure": "a calculated one from the Alexandria database"}, "ground_state": {"method": "r²SCAN+U+rVV10", "program": "our DFT code", "energy_above_hull_meV_per_atom": 194}, "notes_on_the_results": {"notes": ["By their coarse meshes of k-points, the list's energies can be several meV off.", "Another structure of this formula, one built by analogy with a form of CrOF, in space group P2_1/c, lies 122 meV per atom below the crystal.", "Spins are parallel out to 3.57 Å, and opposed in all of the Mo–Mo pairs at 3.74 Å and in all at 4.06 Å. The spins form alternating (100) layers, 3.9 Å apart.", "This is the lowest state found from 18 collinear starts. The list's distances and energies, per Mo, are from rougher runs with fewer k-points, on the structure relaxed from parallel spins. With the two compared states relaxed and with the full k-points, this state lies 14.6 meV per Mo below the state that parallel spins led to. Some spins of a parallel start turned over by themselves, so there is no relaxed parallel state to compare with. The list leaves out further states, from +8.6 up.", "A U works against bonds between atoms of Mo or W, and favours moments in their place. In our tests the U stretched the Mo–Mo pairs of four halides 0.6 to 0.7 Å beyond their measured lengths, which r²SCAN alone missed by 0.2 to 0.3. It stretched two other crystals' by 0.2, and left several as they were. In this crystal, atoms of Mo or W have moments, and their polyhedra share edges or faces. Not all such neighbours really bond. But if these do, their moments, their couplings and the gap may be false, and a form with shorter bonds may be more stable. An oxide may also seem much more stable than it is: of 36 with such moments, the U lowered the energy above the hull in 28, and by over 100 meV per atom in 11.", "The gap in r²SCAN+U+rVV10 may be too narrow, but a U on Mo or W can also open a gap in a crystal that is really a metal."]}}